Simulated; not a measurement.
{"material": "Ba(110) on BaF₂(111) (fluorite structure)", "family": "metal films on oxides and halides", "design": {"metal": "Ba(110)", "substrate": "BaF2(111)"}, "interface": "Ba(110) on BaF₂(111) (fluorite structure)", "metal_structure": "bcc", "model": "A clean film on a clean face, at 0 K. It is strained to a common cell with at least six of its atoms to a layer, and never to a smaller one or a multiple of that, even where the two lattices match, so it usually meets the face at many different sites. The work of adhesion is the work to part them, or twice the metal's surface energy if that is less. The contact angle follows from it by the Young–Dupré equation.", "method": "r²SCAN+rVV10 with PAW at 450 eV, in the DFT code. The learned potential PET-MAD searched for the face's reconstruction and the film's placing, and DFT relaxed the lowest that it found, with the ceramic's lower half held and the film's outer layers rigid. There is no dipole correction. Each material's crystal and surface energy, and an insulator's band edges, were calculated once beforehand, and aren't among this design's timed runs.", "check_against_measurements": {"summary": "The work of adhesion was compared with published wetting, mostly read at second hand (Harding 1970, Ogino 1973, Li 1992, Gladkikh 2015, and others). Nearly all is of liquid drops, whose works were divided by 0.78, the median ratio of the liquids' measured tensions to the calculated surface energies. On 46 pairs, changes were 0.73 J/m² off, against 0.84 for predicting none, but changes of substrate alone were no better than predicting none, and Fe, Co and Ni on silica came out about 1 J/m² too low. So the least change is supported only for a change of metal. A single contact angle, fitted to all pairs, does better, at 0.60. Pairs that reacted in the laboratory were left out, though some are allowed here, such as Ti on MgO. The angle was not scored, and the height and the barrier are unchecked. Three pairs that were found later, on Y₂O₃ and BaTiO₃, were missed by 0.4 to 0.6 J/m², and leave those figures nearly as they are. Only 16 of the listed crystals were compared, so the rest are unchecked, as are films of Sb, Bi and compounds.", "properties": {"work of adhesion": {"bar": "missed, with an error in a change of 0.73 J/m² where at most 0.45 was allowed, and 73% of signs right where 80% were needed", "least_change_taken_as_resolved": "0.8 J/m²"}}, "failed": {"a work of adhesion's change between two substrates": "an error in a change of 0.68 J/m², against a bar of 0.45 and 0.60 for predicting no change"}}, "caution": "Some of these results are doubtful; see the notes after them.", "work_of_adhesion_J_per_m2": 0.45, "work_to_part_J_per_m2": 0.45, "work_to_part_before_sides_relax_J_per_m2": 0.58, "work_to_part_by_PET_MAD_J_per_m2": 0.5, "given_back_as_sides_relax_J_per_m2": {"film": 0.08, "ceramic": 0.05}, "contact_angle_degrees": 83, "metal_surface_energy_J_per_m2": 0.4, "ceramic_surface_energy_mean_of_both_faces_J_per_m2": 0.43, "first_layer_above_highest_ceramic_atom_angstrom": 2.59, "first_layer_to_nearest_ceramic_atom": {"Ba–F": {"least_angstrom": 2.63, "mean_angstrom": 2.66, "film_atoms": 8, "film_atoms_near_the_least": 8, "near_means_within_angstrom": 0.35}, "Ba–Ba": {"least_angstrom": 4.18, "mean_angstrom": 4.29, "film_atoms": 8, "film_atoms_near_the_least": 8, "near_means_within_angstrom": 0.35}}, "in_the_top_angstrom_of_a_cell_of_the_bare_face": "1 F and 1 Ba", "area_angstrom2": 148.0, "film_principal_strains": [0.0413, 0.0011], "angle_as_laid_between_film_shortest_in_plane_bond_and_face_shortest_repeat_degrees": 0.0, "k_mesh": [6, 1, 1], "electron_barrier_with_HSE06_edges_eV": 1.1, "ceramic_HSE06_gap_on_its_mesh_eV": 8.87, "barrier_range_over_the_middle_atoms_eV": 0.19, "barrier_definition": "The bulk's HSE06 conduction edge, lined up on the electrostatic potential at the slab's middle atoms, less the slab's r²SCAN+rVV10 Fermi level. The range is the span of those atoms' line-ups. That span is between single sites of a thin, relaxed slab, and isn't the mean's error. In 173 test designs the innermost atoms alone moved the mean by at most about 0.25 eV.", "bulk_HSE06_and_r2SCAN_edges_seconds_on_16_CPUs": 5, "structure_relaxed_by_PET_MAD": {"cell_angstrom": [[4.357, 0.0, 0.0], [2.178, 33.958, 0.0], [0.0, 0.0, 33.333]], "elements": ["F", "F", "F", "F", "F", "F", "F", "F", "F", "Ba", "Ba", "Ba", "Ba", "Ba", "Ba", "Ba", "Ba", "Ba", "F", "F", "F", "F", "F", "F", "F", "F", "F", "F", "F", "F", "F", "F", "F", "F", "F", "F", "Ba", "Ba", "Ba", "Ba", "Ba", "Ba", "Ba", "Ba", "Ba", "F", "F", "F", "F", "F", "F", "F", "F", "F", "F", "F", "F", "F", "F", "F", "F", "F", "F", "Ba", "Ba", "Ba", "Ba", "Ba", "Ba", "Ba", "Ba", "Ba", "F", "F", "F", "F", "F", "F", "F", "F", "F", "Ba", "Ba", "Ba", "Ba", "Ba", "Ba", "Ba", "Ba", "Ba", "Ba", "Ba", "Ba", "Ba", "Ba", "Ba", "Ba", "Ba", "Ba", "Ba", "Ba", "Ba", "Ba", "Ba", "Ba", "Ba", "Ba", "Ba", "Ba", "Ba", "Ba", "Ba", "Ba"], "positions_angstrom": [[2.184, 28.927, 5.5], [4.362, 32.7, 5.5], [2.184, 21.381, 5.5], [4.362, 25.154, 5.5], [2.184, 13.835, 5.5], [4.362, 17.608, 5.5], [4.362, 2.515, 5.5], [2.184, 6.288, 5.5], [4.362, 10.062, 5.5], [4.359, 27.669, 6.322], [2.18, 31.442, 6.322], [4.359, 20.123, 6.322], [2.18, 23.896, 6.322], [4.359, 12.577, 6.322], [2.18, 16.35, 6.322], [2.18, 1.257, 6.322], [4.359, 5.03, 6.322], [2.18, 8.804, 6.322], [2.184, 26.412, 7.232], [4.363, 30.185, 7.232], [2.184, 18.866, 7.232], [4.363, 22.639, 7.232], [2.184, 11.32, 7.232], [4.363, 15.093, 7.232], [0.006, 0.0, 7.232], [2.184, 3.774, 7.232], [4.363, 7.547, 7.232], [4.358, 27.67, 8.972], [2.18, 31.444, 8.972], [4.358, 20.124, 8.972], [2.18, 23.897, 8.972], [4.358, 12.578, 8.972], [2.18, 16.351, 8.972], [2.18, 1.259, 8.972], [4.358, 5.032, 8.972], [2.18, 8.805, 8.972], [2.178, 26.412, 9.886], [4.357, 30.185, 9.886], [2.178, 18.866, 9.886], [4.357, 22.639, 9.886], [2.178, 11.319, 9.886], [4.357, 15.092, 9.886], [0.0, 0.0, 9.886], [2.178, 3.773, 9.886], [4.357, 7.546, 9.886], [2.186, 28.932, 10.923], [4.369, 32.687, 10.86], [2.173, 21.394, 10.915], [4.355, 25.17, 10.929], [2.187, 13.822, 10.91], [4.361, 17.606, 10.904], [4.36, 2.511, 10.858], [2.177, 6.302, 10.917], [4.363, 10.049, 10.927], [2.158, 26.483, 12.719], [4.374, 30.216, 12.679], [2.18, 18.891, 12.69], [4.323, 22.7, 12.706], [2.189, 11.255, 12.711], [4.377, 15.066, 12.692], [2.217, 33.915, 12.579], [2.183, 3.771, 12.618], [4.344, 7.466, 12.714], [2.191, 29.005, 13.5], [4.405, 32.756, 13.418], [2.143, 21.426, 13.498], [4.327, 25.225, 13.514], [2.202, 13.79, 13.491], [4.372, 17.61, 13.484], [4.371, 2.431, 13.408], [2.16, 6.202, 13.495], [4.363, 9.984, 13.507], [4.365, 27.792, 14.644], [2.247, 31.606, 14.634], [4.316, 20.155, 14.581], [2.129, 23.981, 14.644], [4.389, 12.488, 14.604], [2.21, 16.318, 14.562], [2.2, 1.247, 14.318], [4.32, 4.85, 14.653], [2.184, 8.68, 14.656], [4.512, 50.245, 17.181], [6.657, 46.355, 17.228], [8.741, 42.352, 17.298], [6.341, 38.324, 17.207], [6.786, 32.095, 17.173], [8.758, 28.065, 17.272], [6.392, 24.068, 17.299], [10.709, 54.072, 17.209], [7.748, 52.127, 20.756], [9.0, 47.894, 20.872], [6.257, 43.737, 20.874], [7.706, 39.592, 20.812], [8.743, 35.182, 20.319], [5.592, 30.708, 20.772], [7.226, 26.538, 20.826], [4.292, 22.396, 20.866], [6.316, 49.96, 24.291], [7.678, 45.715, 24.291], [9.039, 41.471, 24.291], [6.044, 37.226, 24.291], [7.405, 32.981, 24.291], [8.767, 28.736, 24.291], [5.772, 24.492, 24.291], [9.311, 54.205, 24.291], [7.814, 52.083, 27.833], [9.175, 47.838, 27.833], [6.18, 43.593, 27.833], [7.541, 39.348, 27.833], [8.903, 35.104, 27.833], [5.908, 30.859, 27.833], [7.269, 26.614, 27.833], [4.274, 22.369, 27.833]]}, "structure_relaxed_by_DFT": {"cell_angstrom": [[4.357, 0.0, 0.0], [2.178, 33.958, 0.0], [0.0, 0.0, 33.333]], "elements": ["F", "F", "F", "F", "F", "F", "F", "F", "F", "Ba", "Ba", "Ba", "Ba", "Ba", "Ba", "Ba", "Ba", "Ba", "F", "F", "F", "F", "F", "F", "F", "F", "F", "F", "F", "F", "F", "F", "F", "F", "F", "F", "Ba", "Ba", "Ba", "Ba", "Ba", "Ba", "Ba", "Ba", "Ba", "F", "F", "F", "F", "F", "F", "F", "F", "F", "F", "F", "F", "F", "F", "F", "F", "F", "F", "Ba", "Ba", "Ba", "Ba", "Ba", "Ba", "Ba", "Ba", "Ba", "F", "F", "F", "F", "F", "F", "F", "F", "F", "Ba", "Ba", "Ba", "Ba", "Ba", "Ba", "Ba", "Ba", "Ba", "Ba", "Ba", "Ba", "Ba", "Ba", "Ba", "Ba", "Ba", "Ba", "Ba", "Ba", "Ba", "Ba", "Ba", "Ba", "Ba", "Ba", "Ba", "Ba", "Ba", "Ba", "Ba", "Ba"], "positions_angstrom": [[2.184, 28.927, 5.5], [4.362, 32.7, 5.5], [2.184, 21.381, 5.5], [4.362, 25.154, 5.5], [2.184, 13.835, 5.5], [4.362, 17.608, 5.5], [4.362, 2.515, 5.5], [2.184, 6.288, 5.5], [4.362, 10.062, 5.5], [4.359, 27.669, 6.322], [2.18, 31.442, 6.322], [4.359, 20.123, 6.322], [2.18, 23.896, 6.322], [4.359, 12.577, 6.322], [2.18, 16.35, 6.322], [2.18, 1.257, 6.322], [4.359, 5.03, 6.322], [2.18, 8.804, 6.322], [2.184, 26.412, 7.232], [4.363, 30.185, 7.232], [2.184, 18.866, 7.232], [4.363, 22.639, 7.232], [2.184, 11.32, 7.232], [4.363, 15.093, 7.232], [0.006, 0.0, 7.232], [2.184, 3.774, 7.232], [4.363, 7.547, 7.232], [4.358, 27.67, 8.972], [2.18, 31.444, 8.972], [4.358, 20.124, 8.972], [2.18, 23.897, 8.972], [4.358, 12.578, 8.972], [2.18, 16.351, 8.972], [2.18, 1.259, 8.972], [4.358, 5.032, 8.972], [2.18, 8.805, 8.972], [2.178, 26.412, 9.886], [4.357, 30.185, 9.886], [2.178, 18.866, 9.886], [4.357, 22.639, 9.886], [2.178, 11.319, 9.886], [4.357, 15.092, 9.886], [0.0, 0.0, 9.886], [2.178, 3.773, 9.886], [4.357, 7.546, 9.886], [2.185, 28.936, 10.834], [4.368, 32.684, 10.769], [2.172, 21.39, 10.818], [4.354, 25.168, 10.83], [2.186, 13.823, 10.816], [4.359, 17.605, 10.811], [4.357, 2.509, 10.777], [2.171, 6.299, 10.826], [4.359, 10.048, 10.828], [2.161, 26.486, 12.573], [4.38, 30.197, 12.548], [2.183, 18.89, 12.552], [4.328, 22.7, 12.56], [2.186, 11.255, 12.568], [4.383, 15.065, 12.558], [2.225, 33.885, 12.478], [2.179, 3.778, 12.508], [4.332, 7.458, 12.584], [2.198, 29.005, 13.484], [4.418, 32.725, 13.381], [2.146, 21.43, 13.467], [4.328, 25.232, 13.482], [2.209, 13.789, 13.465], [4.375, 17.611, 13.458], [4.375, 2.418, 13.377], [2.144, 6.19, 13.479], [4.357, 9.976, 13.478], [4.374, 27.788, 14.456], [2.257, 31.61, 14.454], [4.319, 20.154, 14.389], [2.136, 23.98, 14.429], [4.396, 12.488, 14.416], [2.21, 16.321, 14.383], [2.2, 1.228, 14.019], [4.296, 4.832, 14.48], [2.17, 8.685, 14.448], [4.453, 50.236, 17.039], [6.665, 46.341, 17.078], [8.717, 42.364, 17.117], [6.313, 38.313, 17.068], [6.777, 32.143, 17.024], [8.767, 28.073, 17.119], [6.402, 24.069, 17.109], [10.746, 54.096, 17.048], [7.75, 52.142, 20.698], [9.065, 47.914, 20.742], [6.222, 43.745, 20.752], [7.77, 39.59, 20.716], [8.751, 35.179, 20.248], [5.573, 30.728, 20.688], [7.18, 26.541, 20.736], [4.274, 22.387, 20.749], [6.305, 49.979, 24.222], [7.667, 45.734, 24.222], [9.028, 41.49, 24.222], [6.033, 37.245, 24.222], [7.394, 33.0, 24.222], [8.756, 28.756, 24.222], [5.76, 24.511, 24.222], [9.3, 54.224, 24.222], [7.803, 52.102, 27.764], [9.164, 47.857, 27.764], [6.169, 43.612, 27.764], [7.53, 39.367, 27.764], [8.892, 35.123, 27.764], [5.897, 30.878, 27.764], [7.258, 26.633, 27.764], [4.263, 22.388, 27.764]]}, "notes_on_the_results": {"warnings": ["The first layer's atoms have moved sideways against one another by 1.2 Å in rms, so that layer has turned or rearranged under the rest of the film, and the results are for that structure. In PET-MAD this placing takes 0.50 J/m² to part, against a median of 0.49 for all 16.", "The ceramic's top, from which the height is taken, is at its highest F, and 0.22 Å above the bare face's. Of the atoms in its outer 1 Å, 8 of 9 F have risen by 0.13 to 0.22 Å and 1 of 9 F has sunk by 0.20 Å. The rest have kept their heights within 0.1 Å."]}, "run_times": ["search of a film's placings with PET-MAD (113 atoms): 163 s on 16 vCPUs (AMD EPYC).", "r²SCAN+rVV10 relaxation of a slab, 5 runs (32 to 113 atoms): 46 to 318 s each on 16 vCPUs (AMD EPYC, Intel Xeon).", "r²SCAN+rVV10 levels of a slab (113 atoms): 84 s on 16 vCPUs (AMD EPYC)."]}